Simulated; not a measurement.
{"formula": "YAl3N4", "space_group": "Cm", "property": "a dopant's or impurity's charge states, levels and formation energy", "of": {"defect": "interstitial Mn"}, "series": ["Guests between the atoms in YAl3N4 (Cm)", "Mn between the atoms in different crystals"], "results": {"r²SCAN": {"method": {"name": "r²SCAN supercell at one k-point, searched from several starting structures in PBEsol, corrected for its size, and set against HSE06's band edges", "program": "VASP 6.6.1 for the supercells and the alignment of the band edges, and our DFT code for the host's permittivities, gap in HSE06 and competing phases, with our own scripts for the search, the relaxations and the size correction", "known_error": "As it's run here, against 10 measured levels of interstitials (all in Si or Ge), this method was 0.08 eV off on average, or 7% of the gap (18% at worst), where guessing mid-gap is 27% off. Any that it didn't find in the gap (2) count as at its edge. That passed our mark. The tests of the method as it's run here weren't blind: the calculation, and our rules for which values count, were refined after results on those cases had been seen, though nothing was fitted to them. Formation energies were checked only for 8 interstitial 3d metals in Si, and were 0.43 eV (16%) from measured ones on average, and mostly too low.", "formation_energies": "They are VASP's, and aren't shifted to our DFT code's, since no repeat in that code gave one. Only one of the host's elements is set by our DFT code's formation energy of the host. VASP's PAW files here are lighter, and on 247 binary compounds such files' formation energies differed from our DFT code's by 2% on average, but by up to 0.6 eV an ion in oxides."}, "values": {"stable_charges": null, "transition_levels": null, "formation_energy_with_fermi_level_at_valence_band_top_eV": null, "formation_energy_with_fermi_level_in_mid_gap_eV": null}}, "HSE06": {"method": {"name": "HSE06 supercell at one k-point, with the atoms relaxed from where r²SCAN left them after a search in PBEsol, and also from where the other hybrid did, and corrected for its size", "program": "Our DFT code, after the semilocal runs in VASP 6.6.1, with our own scripts for the search, the relaxations and the size correction", "known_error": "As it's run here, against 9 measured levels of interstitials (all in Si or Ge), this method was 0.13 eV off on average, or 12% of the gap (28% at worst), where guessing mid-gap is 26% off. Any that it didn't find in the gap (2) count as at its edge. That missed our pass mark, since it lacked over a fifth of the levels. It gave no value for 1 more. The tests of the method as it's run here weren't blind: the calculation, and our rules for which values count, were refined after results on those cases had been seen, though nothing was fitted to them."}, "values": {"stable_charges": null, "transition_levels": null}}, "DD-RSH-CAM": {"method": {"name": "DD-RSH-CAM supercell at one k-point, with the atoms relaxed from where r²SCAN left them after a search in PBEsol, and corrected for its size", "program": "Our DFT code, after the semilocal runs in VASP 6.6.1, with our own scripts for the search, the relaxations and the size correction", "known_error": "As it's run here, against 9 measured levels of interstitials (all in Si or Ge), this method was 0.23 eV off on average, or 20% of the gap (54% at worst), and mostly too high, where guessing mid-gap is 26% off. Any that it didn't find in the gap (2) count as at its edge. That missed our pass mark, since it lacked over a fifth of the levels. It gave no value for 1 more. The tests of the method as it's run here weren't blind: the calculation, and our rules for which values count, were refined after results on those cases had been seen, though nothing was fitted to them."}, "values": {"stable_charges": null, "transition_levels": null}}}, "explaining_quantities": {"about": "These are for the first supercell, and the charges that came out stable, except those whose energy is only an estimate. Each functional relaxes from the last one's structure, and stops once it's predicted to gain under 8 meV more (16 in r²SCAN, after its first step), so distances may be a few hundredths of an Å off its own minimum, or still the last one's. One k-point can split bonds that should be equal, by as much as 6% for a soft centre in a narrow gap, and so a splitting of that size doesn't show a real distortion. A guest's move off its site may be false too. Orbitals are Kohn–Sham ones at the supercell's one k-point, which misses the band edges, and count from that functional's own valence-band top with no correction for the cell's charge, so they aren't transition levels. The nearest atoms needn't all be bonded.", "host_band_edges_on_r²SCAN's_structure_with_the_mean_potentials_aligned": {"r²SCAN": {"valence_band_top_eV": 0.0}, "HSE06": {"valence_band_top_eV": -0.67, "conduction_band_bottom_eV": 3.04}}, "r²SCAN": {"moments_and_shares": "within VASP's atomic spheres", "by_charge": {"+5": {"is_settled": false, "nearest_atoms_Å": {"N": [1.77, 1.81, 1.84, 1.91]}, "largest_move_of_a_host_atom_Å": 1.67, "the_cell's_moment_μB": 2, "moment_on_the_guest_μB": 2.01, "highest_filled_orbital": {"eV": -0.09, "percent_on_the_guest": 3}, "lowest_empty_orbital": {"eV": 0.97, "percent_on_the_guest": 57}}, "+4": {"is_settled": false, "nearest_atoms_Å": {"N": [1.87, 1.89, 1.89, 2.11, 2.11], "Al": [2.33]}, "largest_move_of_a_host_atom_Å": 0.47, "the_cell's_moment_μB": 3, "moment_on_the_guest_μB": 2.64, "highest_filled_orbital": {"eV": -0.2, "percent_on_the_guest": 0}, "lowest_empty_orbital": {"eV": 1.11, "percent_on_the_guest": 72}}, "+3": {"is_settled": false, "nearest_atoms_Å": {"N": [1.95, 1.95, 2.14, 2.14, 2.35], "Al": [2.26, 2.35, 2.36]}, "largest_move_of_a_host_atom_Å": 0.37, "the_cell's_moment_μB": 2, "moment_on_the_guest_μB": 1.87, "highest_filled_orbital": {"eV": 0.7, "percent_on_the_guest": 73}, "lowest_empty_orbital": {"eV": 1.58, "percent_on_the_guest": 83}}, "+2": {"is_settled": false, "nearest_atoms_Å": {"N": [1.98, 1.98, 1.98, 2.18, 2.18, 2.36], "Al": [2.26]}, "largest_move_of_a_host_atom_Å": 0.33, "the_cell's_moment_μB": 1, "moment_on_the_guest_μB": 0.97, "highest_filled_orbital": {"eV": 1.14, "percent_on_the_guest": 82}, "lowest_empty_orbital": {"eV": 2.65, "percent_on_the_guest": 79}}, "+1": {"is_settled": false, "nearest_atoms_Å": {"N": [1.88, 2.17, 2.23], "Al": [2.29]}, "largest_move_of_a_host_atom_Å": 1.4, "the_cell's_moment_μB": 4, "moment_on_the_guest_μB": 3.59, "highest_filled_orbital": {"eV": 1.22, "percent_on_the_guest": 66}, "lowest_empty_orbital": {"eV": 2.8, "percent_on_the_guest": 76}}, "0": {"is_settled": false, "nearest_atoms_Å": {"N": [2.06, 2.35], "Al": [2.28]}, "largest_move_of_a_host_atom_Å": 0.74, "the_cell's_moment_μB": 3, "moment_on_the_guest_μB": 2.86, "highest_filled_orbital": {"eV": 1.76, "percent_on_the_guest": 78}, "lowest_empty_orbital": {"eV": 3.25, "percent_on_the_guest": 56}}, "-2": {"is_settled": false, "nearest_atoms_Å": {"N": [1.96, 2.08], "Al": [2.39, 2.62]}, "largest_move_of_a_host_atom_Å": 1.08, "the_cell's_moment_μB": 5, "moment_on_the_guest_μB": 3.25, "highest_filled_orbital": {"eV": 1.92, "percent_on_the_guest": 18}, "lowest_empty_orbital": {"eV": 2.63, "percent_on_the_guest": 48}}}}, "HSE06": {"moments_and_shares": "Hirshfeld's and Voronoi's, in our DFT code", "by_charge": {"+4": {"is_settled": false, "nearest_atoms_Å": {"N": [1.86, 1.89, 1.89, 2.09, 2.09]}, "largest_move_of_a_host_atom_Å": 0.48, "the_cell's_moment_μB": 3, "moment_on_the_guest_μB": 2.7, "highest_filled_orbital": {"eV": -0.21, "percent_on_the_guest": 0}, "lowest_empty_orbital": {"eV": 2.39, "percent_on_the_guest": 54}}, "+3": {"is_settled": false, "nearest_atoms_Å": {"N": [1.96, 1.96, 2.12, 2.12, 2.32], "Al": [2.27, 2.36, 2.36]}, "largest_move_of_a_host_atom_Å": 0.39, "the_cell's_moment_μB": 2, "moment_on_the_guest_μB": 1.84, "highest_filled_orbital": {"percent_on_the_guest": 52}, "lowest_empty_orbital": {"eV": 3.07, "percent_on_the_guest": 58}}, "+2": {"is_settled": false, "nearest_atoms_Å": {"N": [1.99, 1.99, 1.99, 2.17, 2.17, 2.33], "Al": [2.26, 2.29, 2.29]}, "largest_move_of_a_host_atom_Å": 0.34, "the_cell's_moment_μB": 1, "moment_on_the_guest_μB": 0.93, "highest_filled_orbital": {"eV": 0.75, "percent_on_the_guest": 65}, "lowest_empty_orbital": {"eV": 4.08, "percent_on_the_guest": 40}}, "+1": {"is_settled": false, "nearest_atoms_Å": {"N": [1.86, 2.21], "Al": [2.31]}, "largest_move_of_a_host_atom_Å": 1.43, "the_cell's_moment_μB": 4, "moment_on_the_guest_μB": 3.69, "highest_filled_orbital": {"eV": 1.55, "percent_on_the_guest": 56}, "lowest_empty_orbital": {"eV": 3.98, "percent_on_the_guest": 24}}, "0": {"is_settled": false, "nearest_atoms_Å": {"N": [2.13, 2.15, 2.18], "Al": [2.47, 2.54, 2.55]}, "largest_move_of_a_host_atom_Å": 0.71, "the_cell's_moment_μB": 3, "moment_on_the_guest_μB": 3.61, "highest_filled_orbital": {"eV": 1.85, "percent_on_the_guest": 34}, "lowest_empty_orbital": {"eV": 3.68, "percent_on_the_guest": 16}}, "-2": {"is_settled": false, "nearest_atoms_Å": {"N": [2.21, 2.28, 2.43], "Al": [2.43, 2.59, 2.61]}, "the_cell's_moment_μB": 5, "moment_on_the_guest_μB": 4.0, "highest_filled_orbital": {"eV": 2.17, "percent_on_the_guest": 2}, "lowest_empty_orbital": {"eV": 3.61, "percent_on_the_guest": 19}}}}}, "structure": {"host": {"relaxed_in": "r²SCAN", "relaxed_by": "our DFT code", "cell": {"a": 11.845, "b": 3.271, "c": 5.736, "beta": 118.34}, "sites": [["Y", "2a", 0, 0, 0], ["Al", "2a", 0.2359, 0, 0.8852], ["Al", "2a", 0.4979, 0, 0.4855], ["Al", "2a", 0.7508, 0, 0.414], ["N", "2a", 0.053, 0, 0.6809], ["N", "2a", 0.3036, 0, 0.2896], ["N", "2a", 0.5731, 0, 0.2669], ["N", "2a", 0.7878, 0, 0.784]], "starting_structure": "an ordered model of a disordered alloy, made by putting other elements into a structure from the Materials Project or the Crystallography Open Database and relaxing it with the learned potential PET-OMat"}, "defect_in_r²SCAN": {"supercell_vectors_Å": [[0.0, -9.812, 0.0], [9.133, 0.0, 5.029], [-8.634, -4.906, 5.067]], "the_16_nearest_atoms_from_the_guest_by_charge_Å": {"+5, not settled": [["N", -0.72, 1.59, -0.24], ["N", 1.28, -0.05, 1.29], ["N", -0.9, -1.6, -0.14], ["N", 0.55, -0.09, -1.83], ["Al", -0.15, 1.66, -2.13], ["Al", -0.25, -1.81, -2.06], ["Al", -2.55, -1.17, 0.86], ["Y", 2.76, -0.06, -1.38], ["Al", 2.34, 1.57, 1.42], ["N", -1.98, -0.22, 2.45], ["Al", 2.27, -1.72, 1.38], ["Y", 0.09, -0.1, 3.31], ["Al", -1.38, 3.18, 0.7], ["Y", -2.98, 1.49, -1.34], ["N", 3.25, 1.56, -0.12], ["N", 3.2, -1.73, -0.16]], "+4, not settled": [["N", -1.68, 0.0, 0.82], ["N", -0.38, -1.46, -1.13], ["N", -0.38, 1.46, -1.13], ["N", 0.67, -1.49, 1.33], ["N", 0.67, 1.5, 1.33], ["Al", -0.1, 0.0, 2.33], ["Al", 1.54, -1.77, -0.52], ["Al", 1.54, 1.77, -0.52], ["N", 2.17, 0.0, -1.05], ["Al", -2.05, -1.71, -0.17], ["Al", -2.05, 1.71, -0.17], ["Y", -0.68, 0.0, -2.77], ["Al", -0.22, -3.29, 1.88], ["Al", -0.22, 3.29, 1.88], ["N", -1.8, -3.27, 0.82], ["N", -1.8, 3.27, 0.82]], "+3, not settled": [["N", -1.71, 0.0, 0.83], ["N", -0.42, -1.53, -1.14], ["N", -0.41, 1.53, -1.14], ["N", 0.65, 1.54, 1.34], ["N", 0.65, -1.54, 1.35], ["Al", -0.16, 0.0, 2.25], ["N", 2.1, 0.0, -1.05], ["Al", 1.44, -1.79, -0.52], ["Al", 1.44, 1.79, -0.52], ["Al", -2.05, 1.72, -0.15], ["Al", -2.05, -1.72, -0.15], ["Y", -0.67, 0.0, -2.7], ["Al", -0.25, -3.29, 1.89], ["Al", -0.25, 3.29, 1.89], ["N", -1.84, 3.28, 0.85], ["N", -1.84, -3.28, 0.85]], "+2, not settled": [["N", -1.77, 0.0, 0.89], ["N", -0.46, 1.55, -1.14], ["N", -0.46, -1.56, -1.14], ["N", 0.6, -1.56, 1.4], ["N", 0.6, 1.56, 1.4], ["Al", -0.24, 0.0, 2.25], ["Al", 1.36, -1.78, -0.5], ["Al", 1.36, 1.78, -0.5], ["N", 2.11, 0.0, -1.06], ["Al", -2.05, -1.69, -0.1], ["Al", -2.05, 1.69, -0.1], ["Y", -0.69, 0.0, -2.67], ["Al", -0.28, -3.27, 1.92], ["Al", -0.28, 3.28, 1.92], ["N", -1.87, 3.28, 0.87], ["N", -1.87, -3.28, 0.87]], "+1, not settled": [["N", -1.43, -0.05, -1.22], ["N", 1.19, 1.48, 1.05], ["N", 1.19, -1.58, 1.04], ["Al", 2.23, -0.05, 0.52], ["Al", -2.04, 1.68, -0.28], ["Al", -2.03, -1.77, -0.29], ["Y", -0.47, 1.58, 2.61], ["Y", -0.46, -1.67, 2.6], ["Al", -0.7, -0.04, -3.05], ["N", 3.04, -0.05, -1.05], ["N", -2.45, 1.6, 1.58], ["Al", 0.93, 3.22, 0.11], ["N", -2.44, -1.68, 1.58], ["N", -0.89, 3.21, -0.84], ["Al", 0.94, -3.31, 0.11], ["Y", 2.15, 1.5, -2.25]], "0, not settled": [["N", -0.5, 0.99, 1.54], ["N", 0.76, -0.55, -1.83], ["Al", -0.19, 1.22, -1.91], ["N", -0.48, -2.13, 0.87], ["Al", -1.68, -0.61, 1.66], ["Al", -0.19, -2.21, -1.43], ["Al", 1.47, 1.06, 1.95], ["Y", 2.75, -0.52, -0.62], ["Al", 1.37, -2.18, 1.84], ["N", 2.89, 1.1, 0.76], ["Y", -3.01, 1.01, -0.68], ["N", 1.61, -0.6, 2.85], ["N", -3.26, -0.58, 0.74], ["Al", -1.44, 2.68, 1.55], ["N", -1.89, 1.13, -2.65], ["N", 0.72, 2.84, -1.97]], "-2, not settled": [["N", -0.48, 0.87, 1.69], ["N", 0.78, -0.49, -1.86], ["Al", -0.2, 1.19, -2.06], ["Al", -1.65, -0.8, 1.87], ["Al", -0.22, -2.17, -1.73], ["Al", 1.52, 0.97, 2.13], ["Y", 2.7, -0.65, -0.54], ["Y", -2.9, 0.91, -0.54], ["N", 2.82, 0.98, 0.82], ["N", -0.48, -2.33, 2.01], ["N", -3.22, -0.71, 0.88], ["N", -1.94, 1.07, -2.62], ["Al", 1.43, -2.29, 2.12], ["Al", -1.5, 2.59, 1.83], ["N", 0.74, 2.77, -2.07], ["N", 1.75, -0.65, 3.01]]}}}, "notes": {"on all the methods": ["Charges from +7 to −2 were calculated, in a supercell of 72 atoms whose images lie 9.8 Å apart. There, at one mean-value k-point, away from Γ, VASP relaxed 144 defect structures with PBEsol, and then, with r²SCAN, the best at each charge that the defect held. A relaxation stops, often at its first step in the second functional, once it is predicted to gain under 4 meV more in the first or 8 meV in the second (16 after its first step), and that gain is counted. One that runs out of steps may have up to 50 meV left. The size correction (after Kumagai and Oba) uses a static permittivity of 9.7 to 11.6 by axis.", "Only its likeliest places were calculated, so a lower one may have been missed.", "A guest that takes a host atom's site, and leaves that atom between the others, can count as this defect too, but the search often misses such forms. The values aren't compared with those of the two as separate defects, which may cost less.", "Every value leaves out spin–orbit coupling, which in r²SCAN hardly changes the host's gap.", "The host was relaxed with its symmetry kept. On a coarser k-mesh that both codes took, VASP's gap with the supercell's PAW files differs from our DFT code's in HSE06 by −0.021 eV (−0.6%), and in DD-RSH-CAM by −0.032 eV (−0.8%).", "DD-RSH-CAM's share of exact exchange comes from the electronic permittivity in r²SCAN, and wasn't made self-consistent. Fitted to the screening in the random-phase approximation on r²SCAN's bands, its inverse range is 1.39 Å⁻¹.", "The search can miss a lower structure. In the quickest 59 settled defects of a random sample, twelve further random starting structures at each charge that they held lowered the least energy at some Fermi level by over 0.1 eV in 8, in r²SCAN's first supercell, and by up to 1.3 eV (26% of that gap). This record's search had no such random structures.", "To scale any error here, 0.1 eV is 2.7% of this crystal's gap in HSE06. The tests and other runs of ours that the methods' notes cite mostly used earlier builds of the programs."], "on r²SCAN": ["The band edges are HSE06's, by our DFT code, 3.7 eV apart, with the top placed by VASP. Unless it is said below, a deep level stays put while those edges move, so its depth changes by that edge's shift.", "The defect's levels aren't settled, since at a charge of +7 and +5 a rearrangement reached the far half of the cell. Started from the same rearrangement, the perfect supercell gains nothing that matters in PBEsol, so the rearrangement is the defect's own, and reaches too far for this cell.", "The study goes on without counting those runs of the defect, so none of the numbers below is settled. It takes more than one electron at once (negative U), and there the charge −1 lies 0.41 eV higher.", "At a charge of +3, with two unpaired electrons and 94% of the atoms' spin on one Mn, it has 5 N at 1.90 to 2.14 Å and 1 Al at 2.26 Å. At a charge of +2, with one unpaired electron and 95% of the atoms' spin on one Mn, it has 6 N at 1.98 to 2.36 Å and 3 Al at 2.26 to 2.30 Å. At a charge of +4, with three unpaired electrons and 92% of the atoms' spin on one Mn, it has 5 N at 1.87 to 2.11 Å. At a charge of +1, with four unpaired electrons and 94% of the atoms' spin on one Mn, it has 3 N at 1.88 to 2.23 Å, and one Al atom has moved 1.4 Å away from it. At a charge of +5, with two unpaired electrons and 90% of the atoms' spin on one Mn, it has 4 N at 1.77 to 1.91 Å, and one Al atom has moved 1.7 Å away from it.", "Where the energy is below zero, the defect would form until it had moved the Fermi level. These energies put the crystal 276 meV per atom above its competing phases of other formulas, so it is taken as level with them, which narrows the chemical potentials' range or fixes them.", "At a charge of +3 the defect can capture an electron from the conduction-band bottom, which frees 2.54 eV. Its luminescence isn't settled, since its levels aren't, so these numbers are only for information. The atoms then move, by 0.9 amu^½ Å in mass-weighted distance, and give 0.47 eV to phonons, so the emission peaks at 2.07 eV. Of that relaxation, 0.21 eV is the correction for the cell's size, mostly for the ions' polarisation beyond it. The motion and its forces are only those within the cell. By the forces that set off that motion, the phonons' mean energy is 76 meV, and so the Huang–Rhys factor is 6.2. That makes the band 0.45 eV wide at half its height in the cold, and 0.47 eV at 300 K. The two states' parabolas cross 2.3 eV up, which is the classical barrier to capture without light. Any error in HSE06's gap passes into these energies.", "At a charge of +7 and +5 at least one starting structure didn't settle, or moved atoms too far out for this cell, and is left out. Where Mn has a partly filled d or f shell, its levels are less sure, since r²SCAN misplaces such a shell. That near the valence-band top, and at so high a charge, (+5/+4) may not lie in the gap at all, given the error of the correction for the cell's size. At a charge of +5 the correction for the cell's size is 4.8 eV. It takes the charge as a point, and hasn't been tested here at so high a charge, so what rests on that state is less sure than usual. The search stops at a charge of −2, though the defect may have room for more electrons. So a level may be missing, and the formation energy too high where the Fermi level is high. Runs beyond it were made, but some didn't settle or moved atoms too far out for this cell.", "These further numbers aren't settled. States at a charge of +7 and +5 aren't counted, since a rearrangement reached the far half of the cell. If they are counted, then by r²SCAN's own states, at +7, +6, +5, +4, +3, +2, +1, 0, −1 and −2, (+5/+3) lies 0.77 eV above the valence-band top, and the uncounted state at a charge of +7 misses being stable by 1.63 eV.", "The chemical potentials rest on energies at 0 K in r²SCAN, by our DFT code, of the elements, the host and any competing phases, each relaxed within its symmetry and searched for lower magnetic states in small cells. Those phases were picked from lists of known and predicted crystals by earlier calculations and learned potentials' estimates, so one may have been missed. Unmeasured cells that seem to be only the host with a little of the guest weren't counted.", "The potentials depend on a compound of which our lists have no measured structure. If it isn't really so stable, the defect would usually cost less.", "Only the nearest neighbours are listed, so longer bonds may be left out."], "on HSE06": ["The defect's levels aren't settled, since at a charge of +7 and +5 a rearrangement reached the far half of the cell. Started from the same rearrangement, the perfect supercell gains nothing that matters in PBEsol, so the rearrangement is the defect's own, and reaches too far for this cell. The study goes on without counting those runs of the defect, so none of the numbers below is settled.", "Our DFT code then relaxed the perfect cell and 18 of the defect's structures in HSE06, on the same lattice. The perfect cell's atoms moved by up to 0.01 Å, which gained 0.02 eV, and the defect's structures were given the same moves beforehand. The valence-band top and the gap of 3.73 eV are HSE06's by our DFT code for the crystal's own cell, whose atoms were relaxed likewise, but on a k-mesh and with its symmetry kept. That widened the gap by 0.02 eV.", "At each structure's end our DFT code searched for a lower electronic state, with the net spin free. The atoms were held in that search, so it can miss a state that is lower only once they have moved. For the states that count it found none more than 0.03 eV lower.", "At a charge of +5 the defect was also relaxed from the structure and spin that it has in DD-RSH-CAM, which gave no clearly lower state that it holds tightly. At a charge of +3 the defect was also relaxed from the structure and spin that it has in DD-RSH-CAM, which gave no clearly lower state that it holds tightly. At a charge of +2 the defect was also relaxed from the structure and spin that it has in DD-RSH-CAM, which gave no clearly lower state that it holds tightly. At a charge of 0 the defect was also relaxed from the structure and spin that it has in DD-RSH-CAM, which gave the state that counts, whose gain on relaxing is from there.", "It takes more than one electron at once (negative U), and there the charge −1 lies 0.17 eV higher.", "At a charge of +3, with two unpaired electrons and 92% of the atoms' spin on one Mn, it has 5 N at 1.90 to 2.12 Å and 1 Al at 2.27 Å. At a charge of +4, with three unpaired electrons and 88% of the atoms' spin on one Mn, it has 5 N at 1.86 to 2.09 Å. At a charge of +2, with one unpaired electron and 92% of the atoms' spin on one Mn, it has 6 N at 1.99 to 2.33 Å and 3 Al at 2.26 to 2.29 Å. At a charge of +1, with four unpaired electrons and 90% of the atoms' spin on one Mn, it has 2 N at 1.86 to 2.21 Å, and one Al atom has moved 1.4 Å away from it. At a charge of 0, with three unpaired electrons and 81% of the atoms' spin on one Mn, it has 3 N at 2.13 to 2.18 Å and 3 Al at 2.47 to 2.55 Å, and 2 N atoms have moved 0.7 Å off their sites.", "The defect's own relaxation in HSE06 gained 0.12 eV at +7, 0.04 eV at +6, 0.03 eV at +5, 0.02 eV at +4, 0.03 eV at +3, 0.01 eV at +2, 0.06 eV at +1, 0.06 eV at 0, 0.71 eV at −1 and 0.28 eV at −2.", "At a charge of +3 the defect can capture an electron from the conduction-band bottom, which frees 2.68 eV. Its luminescence isn't settled, since its levels aren't, so these numbers are only for information. The atoms then move, by 1.0 amu^½ Å in mass-weighted distance, and give 0.57 eV to phonons, so the emission peaks at 2.10 eV. Of that relaxation, 0.22 eV is the correction for the cell's size, mostly for the ions' polarisation beyond it. The motion and its forces are only those within the cell. By the forces that set off that motion, the phonons' mean energy is 79 meV, and so the Huang–Rhys factor is 7.3. That makes the band 0.50 eV wide at half its height in the cold, and 0.53 eV at 300 K. The two states' parabolas cross 1.9 eV up, which is the classical barrier to capture without light. Any error in HSE06's gap passes into these energies.", "At a charge of +7 and +5 at least one starting structure didn't settle, or moved atoms too far out for this cell, and is left out. Where Mn has a partly filled d or f shell, its levels are less sure, since its starting structures and spins come from semilocal functionals, and a hybrid too can misplace such a shell. That near the valence-band top, and at so high a charge, (+4/+3) may not lie in the gap at all, given the error of the correction for the cell's size. The search stops at a charge of −2, though the defect may have room for more electrons. So a level may be missing where the Fermi level is high. Runs beyond it were made, but some didn't settle or moved atoms too far out for this cell.", "These further numbers aren't settled. States at a charge of +7 and +5 aren't counted, since a rearrangement reached the far half of the cell before the hybrid's own relaxation. If they are counted, then by HSE06's own states, at +7, +6, +5, +4, +3, +2, +1, 0, −1 and −2, (+5/+3) lies 0.95 eV above the valence-band top, and the uncounted state at a charge of +7 misses being stable by 3.31 eV.", "Only the nearest neighbours are listed, so longer bonds may be left out."], "on DD-RSH-CAM": ["The defect's levels aren't settled, since at a charge of +7 and +5 a rearrangement reached the far half of the cell. Started from the same rearrangement, the perfect supercell gains nothing that matters in PBEsol, so the rearrangement is the defect's own, and reaches too far for this cell. The study goes on without counting those runs of the defect, so none of the numbers below is settled.", "Our DFT code then relaxed the perfect cell and 14 of the defect's structures in DD-RSH-CAM, on the same lattice. The perfect cell's atoms moved by up to 0.01 Å, which gained 0.03 eV, and the defect's structures were given the same moves beforehand. The valence-band top and the gap of 4.26 eV are DD-RSH-CAM's by our DFT code for the crystal's own cell, whose atoms were relaxed likewise, but on a k-mesh and with its symmetry kept. That widened the gap by 0.04 eV. DD-RSH-CAM's share of exact exchange falls from 100% at short range to 20% at long range, which is the inverse of the crystal's electronic permittivity, and is half way between at 0.3 Å.", "At each structure's end our DFT code searched for a lower electronic state, with the net spin free. The atoms were held in that search, so it can miss a state that is lower only once they have moved. At a charge of +7 the state that counts is that search's, with opposed moments and no net spin, and lies 2.30 eV below the state with no net spin from which the search began, which is part of its gain on relaxing. At a charge of +3 the state that counts is that search's, with four unpaired electrons, and lies 0.74 eV below the state with two unpaired electrons from which the search began, which is part of its gain on relaxing. At a charge of +2 the state that counts is that search's, with five unpaired electrons, and lies 1.06 eV below the state with one unpaired electron from which the search began, which is part of its gain on relaxing.", "Its levels in DD-RSH-CAM aren't settled, since not every run finished soundly.", "That puts (+5/+4) 3.48 eV, (+4/+3) 3.39 eV, (+3/+2) 2.54 eV, (+2/+1) 1.77 eV, (+1/0) 1.02 eV and (0/−2) 0.48 eV below HSE06's conduction-band bottom.", "These further numbers aren't settled. States at a charge of +7 and +5 aren't counted, since a rearrangement reached the far half of the cell before the hybrid's own relaxation. A state at a charge of −1 isn't counted, since our DFT code's search led to an electronic state 1.31 eV lower, for which there is no sound result. If they are counted, then by DD-RSH-CAM's own states, at +7, +6, +5, +4, +3, +2, +1, 0, −1 and −2, (+5/+3) lies 1.08 eV above the valence-band top, (+3/+2) lies 1.24 eV above the valence-band top, (+2/+1) lies 2.06 eV above the valence-band top, (+1/0) lies 1.18 eV below the conduction-band bottom, (0/−2) lies 0.86 eV below the conduction-band bottom, the uncounted state at a charge of +7 misses being stable by 4.89 eV and the uncounted state at a charge of −1 misses being stable by 0.76 eV."]}, "run_times": ["HSE06 single point, with a search for lower states, in our DFT code, 2 runs (72 to 73 atoms): 175 to 273 s each on 8 vCPUs (AMD EPYC).", "HSE06 relaxation, with a search for lower states, in our DFT code, 20 runs (72 to 73 atoms): 117 to 3,257 s each on 8 vCPUs (AMD EPYC, Intel Xeon).", "HSE06 band edges of the host in our DFT code (8 atoms): 15 s on 16 vCPUs (AMD EPYC).", "HSE06 relaxation of the host's own cell in our DFT code (8 atoms): 34 s on 8 vCPUs (AMD EPYC).", "HSE06 band edges of the host in our DFT code (8 atoms): 35 s on 8 vCPUs (Intel Xeon).", "DD-RSH-CAM single point, with a search for lower states, in our DFT code (72 atoms): 261 s on 8 vCPUs (AMD EPYC).", "DD-RSH-CAM relaxation, with a search for lower states, in our DFT code, 16 runs (72 to 73 atoms): 179 to 8,979 s each on 8 vCPUs (AMD EPYC, Intel Xeon).", "DD-RSH-CAM band edges of the host in our DFT code (8 atoms): 25 s on 16 vCPUs (AMD EPYC).", "DD-RSH-CAM relaxation of the host's own cell in our DFT code (8 atoms): 42 s on 8 vCPUs (AMD EPYC).", "DD-RSH-CAM band edges of the host in our DFT code (8 atoms): 39 s on 8 vCPUs (AMD EPYC)."]}